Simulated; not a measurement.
{"formula": "Ca2YGaTe5", "space_group": "Cmc2_1", "property": "surface energy and band edges", "of": {"face": "(0 0 1)", "terminations": ["CaTe, with Te at 1.77 Å beneath it as cut", "Te, with Ca at 0.80 Å beneath it as cut"]}, "method": {"name": "r²SCAN+rVV10 on a slab", "program": "dft"}, "notes": ["The cut breaks 14.4 Ca–Te (3.28 to 3.47 Å) bonds per nm², for the two new faces together.", "The slab's two sides differ, so its energy and stress are their means, and any pair of numbers is in the order of the terminations.", "The slab is bare and stoichiometric. A learned potential (PET-OMat) chose its cut.", "The values leave out spin–orbit coupling.", "The remaining notes are on the crystal's structure and ground state.", "Without spin–orbit coupling, a narrow gap in r²SCAN+rVV10 of a compound of Sb, Te, Hg or Tl can be too wide as well as too narrow.", "With spin–orbit coupling a gap in r²SCAN+rVV10 is usually too narrow, so it needn't be nearer the real one than the gap without."], "caution": "Some of these results are doubtful; see the notes after them.", "values": {"mean_surface_energy_J_per_m2": null, "ionisation_energy_eV": null, "electron_affinity_eV": null}, "structure": {"cell": {"a": 4.25, "b": 19.561, "c": 13.412}, "sites": [["Ca", "4a", 0, 0.1188, 0], ["Ca", "4a", 0, 0.1238, 0.3533], ["Y", "4a", 0, 0.2031, 0.6539], ["Ga", "4a", 0, 0.4416, 0.2454], ["Te", "4a", 0, 0.0417, 0.6297], ["Te", "4a", 0, 0.2933, 0.9949], ["Te", "4a", 0, 0.3151, 0.32], ["Te", "4a", 0, 0.3569, 0.6736], ["Te", "4a", 0, 0.4964, 0.9129]], "relaxed_in": "r²SCAN+rVV10", "starting_structure": "a calculated one from the Alexandria database", "slab": {"atoms": 36, "thickness_A": 26.8, "surface_cell": {"a": 4.25, "b": 10.01, "gamma": 77.7}}}, "ground_state": {"method": "r²SCAN+rVV10", "program": "dft", "energy_above_hull_meV_per_atom": 52, "magnetic_order": "none"}, "notes_on_the_results": {"notes": ["As cut, the slab has an electric field inside, from a polar cut or from charge that passes between its sides, and it wasn't relaxed. Another termination of this face needn't have one. Such a field tilts a slab's levels, and makes its energy depend on its thickness. So its figures are unreliable, and none is given as a value."], "on_the_method": {"known_error": "None applies, since it gives no value."}}, "run_times": {"this_property": ["The learned potential PET-OMat, first guess at the structure, which DFT may not use (18 atoms): 9 s on 4 vCPUs (AMD EPYC).", "The learned potential PET-OMat, screening and relaxations of candidate slabs, 5 runs (at most 128 atoms): from 45 s (1 face) to 6.9 min (15 faces) on 16 vCPUs, summing to 12 min.", "r²SCAN+rVV10 relaxation in a fixed cell, 6 runs (cell with vacuum): from 74 s (90 atoms, 2 k-points, 6 steps) to 17 min (144 atoms, 4 k-points, 9 steps) on 16 vCPUs, summing to 34 min.", "r²SCAN+rVV10 single point, 25 runs: from 19 s (18 atoms, 96 k-points) to 19 min (108 atoms, 18 k-points, cell with vacuum) on 16 vCPUs, summing to 1.7 h.", "r²SCAN+rVV10 single point, 3 runs (18 atoms): from 56 s (20 k-points) to 76 s (40 k-points) on 4 vCPUs (Intel Xeon), summing to 3.4 min.", "r²SCAN+rVV10 single point with band energies, 3 runs (cell with vacuum): from 7.7 min (54 atoms, 21 k-points, bands at 21 k-points) to 21 min (144 atoms, 6 k-points, bands at 9 k-points) on 16 vCPUs, summing to 40 min.", "r²SCAN+rVV10 single point with band energies, 2 runs (18 atoms, bands at 1 k-point): 49 s (20 k-points) and 72 s (40 k-points) on 4 vCPUs (Intel Xeon).", "HSE06 single point with band energies (18 atoms, 24 k-points, bands at 1 k-point): 35 s on 32 vCPUs (Intel Xeon).", "HSE06 single point, 2 runs (cell with vacuum): 5.0 min (36 atoms, 8 k-points) and 7.8 min (90 atoms, 2 k-points) on 16 vCPUs (Intel Xeon).", "Together these used 55 vCPU-hours.", "These runs were for 9 cuts of its faces together."]}}